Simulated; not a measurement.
{"formula": "Eu2IrH5", "space_group": "I4mm", "property": "magnetic ground state among collinear orders", "method": {"name": "r²SCAN", "program": "dft", "known_error": "On compounds whose moments are Eu's in our tests, it told rightly whether a magnet has a net moment or is an antiferromagnet in 40 of 65, gave a net moment to 25 of the 51 antiferromagnets, and gave moments to all 6 that have no magnetic order. Its competing phases and elements may have used any of our builds. Put on one zero, their energies agreed within 0.13 meV per atom in nine of ten, but about one magnetic run in fifty ended in another state."}, "notes": ["The moments are spins alone, and a site's is that within a sphere whose radius is about 0.4 of its atom's shortest bond.", "The values with spin–orbit coupling rest on a further run, with no atom moved and the spins started along c. All the others leave it out.", "r²SCAN can make the volume of a compound of divalent Eu 5% too small.", "r²SCAN puts europium's filled 4f states too high, so the real gap may be much wider than r²SCAN's.", "With spin–orbit coupling a gap in r²SCAN is usually too narrow, so it needn't be nearer the real one than the gap without."], "caution": "Some of these results are doubtful; see the notes after them.", "values": {"magnetic_order": "ferromagnetic", "kind_of_order_is_decided_in_this_method": true, "net_moment_μB_per_formula_unit": 14.0, "magnetisation_T": 1.55, "site_moments_μB": {"Eu": 6.75, "Ir": -0.04}, "with_spin_orbit": {"sizes_of_spin_moments_μB": {"Eu": 6.72}, "net_spin_moment_μB_per_formula_unit": 13.96}, "without_it_on_the_same_k_points": {"sizes_of_spin_moments_μB": {"Eu": 6.75}, "net_spin_moment_μB_per_formula_unit": 14.0}, "list_of_orders": [{"order": "parallel spins", "energy_meV_per_magnetic_atom": 0}, {"order": "spins opposed in none of the Eu–Eu pairs at 3.70 Å and half at 3.85 Å", "energy_meV_per_magnetic_atom": 5.6}, {"order": "spins opposed in none of the Eu–Eu pairs at 3.70 Å and all at 3.85 Å", "energy_meV_per_magnetic_atom": 8.9}, {"order": "spins opposed in half of the Eu–Eu pairs at 3.70 Å and all at 3.85 Å", "energy_meV_per_magnetic_atom": 12.9}, {"order": "spins opposed in all of the Eu–Eu pairs at 3.70 Å and none at 3.85 Å", "energy_meV_per_magnetic_atom": 18.6}]}, "structure": {"cell": {"a": 5.226, "c": 7.703}, "sites": [["Eu", "4b", 0, 0.5, 0], ["Ir", "2a", 0, 0, 0.2451], ["H", "2a", 0, 0, 0.0133], ["H", "8c", 0.2277, 0.2277, 0.2544]], "relaxed_in": "r²SCAN", "starting_structure": "a calculated one, made by putting other elements into a structure from the Materials Project or the Crystallography Open Database and relaxing it with the learned potential PET-OMat"}, "ground_state": {"method": "r²SCAN", "program": "dft", "energy_above_hull_meV_per_atom": 0}, "notes_on_the_results": {"notes": ["By their coarse meshes of k-points, the list's energies can be several meV off.", "This is the lowest state found from seven collinear starts. The list's distances and energies, per Eu, are from rougher runs with fewer k-points, on the structure relaxed from parallel spins. With the full k-points, and relaxed only where that promised a gain, the best other state of short period (spins opposed in none of the pairs at 3.70 Å and all at 3.85 Å) lies 8.9 meV per Eu higher. An order that turns over less often, as with two layers up and two down, or unevenly, as with one spin in four, lies closer to parallel spins, at +5.5 meV per Eu with the full k-points, but isn't counted as the best other state. The list leaves out further states, from +13.0 up."]}}